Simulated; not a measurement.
{"film": "amorphous Sn–Zn oxide (Sn:Zn = 1:2)", "defect": "one added H", "series": "Added H atoms in amorphous Sn–Zn oxide (Sn:Zn = 1:2), from site to site", "method": "Plane-wave PAW DFT in our DFT code, at the one k-point (¼, ¼, ¼) and at the film's own fixed lattice. r²SCAN found the structures, with the middle of a smooth cutoff at 330 eV in the searches and then at 540 eV. HSE06, DD-PBE0 and HISS are single points at those structures, at 510 eV. DD-PBE0 has 1/ε∞ = 0.269 of exact exchange, by the film's calculated ε∞, and HISS is a double range-separated hybrid. An even number of electrons was relaxed without spin, and then tested for a lower magnetic state in r²SCAN, but in the hybrids only at saddles with a narrow gap. \"HSE06, relaxed\" is no single point, but has each structure converged again in HSE06. At each charge DFT relaxed starting structures about the site, and for a full shell that stayed there a learned potential proposed more. The lowest form at the site was taken, which needn't be the lowest in the cell. Where hops were searched, it then settled, step by step, into any lower minimum that it reaches with its electrons kept, either over less than 0.2 eV or, if that minimum is no hop away, by a way no higher than its lowest hop. Values are for the settled form unless they say otherwise. H was searched throughout one sphere, of radius 3.5 Å about an O, so its forms lie at different places. At +1 it's a hydroxyl. At −1 it was searched as H⁻ on metal, and separately as a hydroxyl beside two electrons that metals trap within 4.2 Å of the H, and a level takes the lower of those in each method unless it says otherwise. That second search mostly began by drawing two metals together as the O between them made way, or by making room for a lone pair on any Sn, Sb or Ge. It had no learned potential, hops or settling, so how fast its form arises is unknown, and charge 0 wasn't started from it. A hop moves an O or H by over 1.5 Å to another site, or changes what an H is bonded to. It keeps any trapped electrons at every minimum and saddle on its way, and in r²SCAN has a barrier back of at least 0.15 eV. Its barrier is r²SCAN's highest saddle over the start, with no zero-point energy or correction for images. Where it has several, those within 0.1 eV of that one were tested too, and some lower ones, as where its prefactor is large. Its rate adds the waiting time over any of them that lengthens the wait by a quarter or more in some method. An untested one may still be the slowest. A rate is along that one way, and counts no time in any minimum but the start. A hop's end may fall further. A single hop may be undone, so these aren't the activation energies of diffusion. Climbing-image nudged elastic bands (NEBs) ran towards the likeliest neighbouring minima. A saddle was sought at each hump, and any that converged was relaxed down both sides, until saddles, or NEBs with no hump, joined the two ends, or a few rounds had run. The lowest hops found are given, with each sort of end in turn. Rates are from harmonic transition-state theory with quantum modes and no thermal expansion, times Skodje and Truhlar's tunnelling factor for a parabolic barrier. A prefactor is one saddle's rate divided by exp(−barrier/kT), so it includes the zero-point energy, which the barrier leaves out. Every method's rate has r²SCAN's prefactor, in which any other mode within 15 cm⁻¹ of zero counts as 15. The modes are the whole cell's, at the lower cutoff. Structures and charges are r²SCAN's. A metal counts as bonded to O and to H within 2.6 and 2.35 Å for Sn and 2.5 and 2.25 Å for Zn. A bond to O is broken or made if it passes that by 0.15 Å on both sides. Coordinates are in Å from the O, the vacant site, the H or the middle of two H.", "film's_making": "The film is modelled by 6 cubic and periodic cells of 154 atoms, with no surface and no hydrogen of their own. They're fully oxidised (Sn at +4, Zn at +2), so no cation dopes them, and they have no carriers. A learned potential cooled each from a melt, at 30 K/ps from 1,900 to 700 K, at no pressure. Its cations began mixed at random, and cells so small can't show whether they would separate. 1 more of this film's cells was dropped for beginning to crystallise. r²SCAN relaxed the cells to zero pressure, though a cube keeps a shear stress, mostly of 1 to 2 GPa, and aged them: it put a vacancy (neutral, and +2) or a proton at each O, or a hydride beside each metal atom, relaxed, undid that and relaxed again, and kept forms that were over 0.04 eV lower with no O–O or metal–metal bond. A wider search can still find lower ones. A sputtered or ALD film isn't made so, and its structure may differ.", "known_errors": "A random sample of defects was repeated, across some tens of amorphous oxides of In or Sn with various other cations. At the same structures, 55 r²SCAN barriers differed in VASP by 0.04 eV (root mean square; 5% of their mean). Against the RPA at the same structures, 227 barriers differed by 14% of their mean in r²SCAN, 8% in HSE06, 7% in DD-PBE0 and 18% in HISS (root mean squares). On average r²SCAN's were 7% lower, and HISS's 7% higher. The following tests are of the same methods in amorphous In–Ga–Zn oxides, and not in this film. At 34 sites r²SCAN's search was repeated with twice the effort and another seed. Of their 50 lowest barriers, 37 stayed within 0.05 eV. The rest moved by a median of 24%, and three several-fold, mostly as the defect began in another form. At the full cutoff and with opposite finite differences, 12 hops' r²SCAN prefactors moved by 0.08 of a decade (root mean square; 20%), but the harmonic approximation itself wasn't tested. Converged again in cells eight times as large, in r²SCAN at the lower cutoff, 61 barriers moved by 0.10 eV (root mean square; 12% of their mean), and most where the defect rearranges the film widely. Nine more had saddles whose filled level lay over r²SCAN's conduction edge or within 0.3 eV of it, and at least four of those ionised. Even with their electrons kept at the defect, the nine fell by 25% on average (17% in HSE06 at those structures), and two by over 75%. ", "lab_check": "Nothing that this method gives for defects in this film has been checked against measurements. Against six measured amorphous oxides with Sn or Mg, HSE06's gaps were on average 31% too narrow, and HISS's and DD-PBE0's 12 and 15% off (root mean squares). What follows is of the same method in oxides of In, Ga and Zn alone. We found no measurement of single hops in a film, or of H⁻'s, so only H⁺'s long-range diffusion was tested. For H⁺ in crystalline In₂O₃, HSE06's diffusivity at 450 °C was 6 times the measured one, within our bar of 30 times, but its activation energy was 44% (0.21 eV) too high, which misses our bar of 25%. In amorphous InGaZnO₄, HSE06's diffusivity (a geometric mean of eight cells) was off from four measured ones by a factor of 12 (from the logarithms' root mean square), within the bar of 30, being about 12 times too low at 100 °C and 19 times too high at 400. Its activation energy was 54% (0.44 eV) over the slope through those four, which misses the bar of 25%, and the other methods' were 46 to 68% over. The search was widened after the first comparison, in which HSE06 had a factor of 14 and 61%. The four are from one study, by way of a later paper's figure, of films rich in H whose ratio we took to be 1:1:1, and don't lie on one line: deuterium's slope up to 200 °C is 0.89 eV, and H's from 300 °C is 1.29. In crystalline ZnO, where we set no bar as measured slopes disagree, HSE06's diffusivity at 300 °C was about 85 times two measured ones, which traps may lower. Models of films' anneals and transistors' drift that were built on like calculations have missed their tests against measurements.", "cell": {"atoms": "Sn22 Zn44 O88", "side_Å": 12.42, "film's_density_g/cm³": 5.98}, "site": "cell 6, site 121, an O that was chosen at random, apart from its cell's others", "charges": [{"charge": "+1", "start": {"hydrogen_is": "a hydroxyl", "hydrogen": [{"nearest_O_Å": 1.001, "next_O_Å": 1.64, "between_those_O_Å": 2.6, "nearest_O's_metals": "Zn at 2.00 Å (3 O), Zn at 2.00 Å (4 O), Zn at 2.09 Å (5 O)", "Bader_charge_e": 0.61}]}, "search": "17 relaxations at neighbouring places, 51 NEBs and 59 saddles", "hops": [{"hop": "the proton moves to another O", "saddles_on_the_way": 1, "H_moves_Å": [1.15], "film's_change": {"furthest_move": "Zn by 0.84 Å", "move_over_0.5_Å": "1 Zn and 1 O", "bonds_broken": "2 Zn–O", "bonds_made": "1 Zn–O"}, "saddle": {"its_unstable_mode_moves_most": "H", "hydrogen": [{"nearest_O_Å": 1.218, "next_O_Å": 1.23, "between_those_O_Å": 2.38, "nearest_O's_metals": "Zn at 1.90 Å (3 O), Zn at 1.95 Å (4 O), Zn at 2.04 Å (5 O)", "Bader_charge_e": 0.6}], "atoms_within_3.5_Å_of_the_moving_H_xyz": "H 0.00 0.00 0.00; O 0.53 0.43 1.01; O -0.15 -0.83 -0.89; Zn 1.48 -1.25 0.34; O -0.01 1.94 -1.35; Zn -1.00 0.80 2.14; Sn -0.39 0.38 -2.52; Zn 1.38 2.11 0.78; Zn -1.34 -2.35 0.57; O -1.98 -0.84 1.77; Zn -1.25 2.89 -0.19; O 0.70 -3.04 0.94", "imaginary_wavenumber_cm⁻¹": 914}, "end": {"hydrogen_is": "a hydroxyl", "hydrogen": [{"nearest_O_Å": 0.995, "next_O_Å": 1.72, "between_those_O_Å": 2.59, "nearest_O's_metals": "Sn at 2.06 Å (6 O), Zn at 2.24 Å (5 O)", "Bader_charge_e": 0.61}]}, "end_over_the_start_eV": {"r²SCAN": 0.28, "HSE06": 0.23, "DD-PBE0": 0.22, "HISS": 0.17, "HSE06, relaxed": 0.23}, "barrier_eV": {"r²SCAN": 0.45, "HSE06": 0.42, "DD-PBE0": 0.43, "HISS": 0.44, "HSE06, relaxed": 0.42}, "barrier's_range_across_methods": {"eV": 0.03, "percent_of_their_mean": 7}, "zero-point_change_eV": -0.11, "rates": {"100 °C": {"prefactor_THz": 380.0, "log10_of_the_rate_per_second": {"r²SCAN": 8.5, "HSE06": 8.9, "DD-PBE0": 8.8, "HISS": 8.6, "HSE06, relaxed": 8.9}, "range_in_decades": 0.4, "H's_rate_over_D's": 3.7}, "250 °C": {"prefactor_THz": 140.0, "log10_of_the_rate_per_second": {"r²SCAN": 9.8, "HSE06": 10.0, "DD-PBE0": 10.0, "HISS": 9.9, "HSE06, relaxed": 10.0}, "range_in_decades": 0.3, "H's_rate_over_D's": 2.6}, "400 °C": {"prefactor_THz": 80.0, "log10_of_the_rate_per_second": {"r²SCAN": 10.5, "HSE06": 10.7, "DD-PBE0": 10.7, "HISS": 10.6, "HSE06, relaxed": 10.7}, "range_in_decades": 0.2, "H's_rate_over_D's": 2.1}}}, {"hop": "the proton moves to another O", "saddles_on_the_way": 2, "at_the_highest": "H turns on its O", "H_moves_Å": [3.9], "film's_change": {"furthest_move": "Zn by 0.81 Å", "move_over_0.5_Å": "2 Zn", "bonds_broken": "1 Zn–O", "bonds_made": "1 Sn–O and 2 Zn–O"}, "saddle": {"its_unstable_mode_moves_most": "H", "hydrogen": [{"nearest_O_Å": 0.972, "next_O_Å": 2.0, "between_those_O_Å": 2.78, "nearest_O's_metals": "Zn at 2.00 Å (4 O), Zn at 2.07 Å (5 O), Zn at 2.15 Å (4 O)", "Bader_charge_e": 0.58}], "atoms_within_3.5_Å_of_the_moving_H_xyz": "H 0.00 0.00 0.00; O 0.55 0.72 -0.35; O -1.96 -0.31 0.24; Zn -1.23 1.47 0.60; Zn 1.43 -0.74 -1.53; Zn -1.39 -1.99 -0.88; O 0.67 -2.53 -0.68; O 1.82 0.58 2.11; Zn 1.23 2.49 -0.99; Zn 0.14 -0.01 2.98; O 0.11 -0.71 -2.95; O -0.92 1.60 2.50; O 3.16 -0.77 -0.63; Zn -2.49 -1.50 1.85", "imaginary_wavenumber_cm⁻¹": 547}, "end": {"hydrogen_is": "a hydroxyl", "hydrogen": [{"nearest_O_Å": 0.971, "next_O_Å": 2.34, "between_those_O_Å": 2.98, "nearest_O's_metals": "Sn at 2.13 Å (6 O), Zn at 2.16 Å (5 O), Sn at 2.17 Å (6 O)", "Bader_charge_e": 0.6}]}, "end_over_the_start_eV": {"r²SCAN": 0.31, "HSE06": 0.38, "DD-PBE0": 0.38, "HISS": 0.42, "HSE06, relaxed": 0.38}, "barrier_eV": {"r²SCAN": 0.79, "HSE06": 0.85, "DD-PBE0": 0.85, "HISS": 0.87, "HSE06, relaxed": 0.84}, "barrier's_range_across_methods": {"eV": 0.07, "percent_of_their_mean": 9}, "zero-point_change_eV": -0.06, "rates": {"100 °C": {"prefactor_THz": 130.0, "log10_of_the_rate_per_second": {"r²SCAN": 3.4, "HSE06": 2.7, "DD-PBE0": 2.7, "HISS": 2.4, "HSE06, relaxed": 2.7}, "range_in_decades": 1.0, "H's_rate_over_D's": 1.5}, "250 °C": {"prefactor_THz": 110.0, "log10_of_the_rate_per_second": {"r²SCAN": 6.4, "HSE06": 5.9, "DD-PBE0": 5.9, "HISS": 5.7, "HSE06, relaxed": 5.9}, "range_in_decades": 0.7, "H's_rate_over_D's": 1.4}, "400 °C": {"prefactor_THz": 100.0, "log10_of_the_rate_per_second": {"r²SCAN": 8.1, "HSE06": 7.7, "DD-PBE0": 7.7, "HISS": 7.5, "HSE06, relaxed": 7.7}, "range_in_decades": 0.5, "H's_rate_over_D's": 1.3}}}, {"hop": "the proton moves to another O", "saddles_on_the_way": 1, "H_moves_Å": [2.52], "film's_change": {"furthest_move": "Zn by 0.73 Å", "move_over_0.5_Å": "3 Zn and 1 O", "bonds_broken": "2 Zn–O", "bonds_made": "2 Zn–O"}, "saddle": {"its_unstable_mode_moves_most": "H", "hydrogen": [{"nearest_O_Å": 1.23, "next_O_Å": 1.23, "between_those_O_Å": 2.43, "nearest_O's_metals": "Zn at 1.95 Å (4 O), Zn at 1.97 Å (4 O), Zn at 2.01 Å (5 O)", "Bader_charge_e": 0.6}], "atoms_within_3.5_Å_of_the_moving_H_xyz": "H 0.00 0.00 0.00; O 1.07 0.60 -0.06; O -1.06 -0.47 0.43; Zn -0.15 1.51 1.16; Zn -0.55 -2.25 -0.56; Zn 2.08 -0.85 -1.02; O 0.94 -0.87 -2.62; Zn -2.96 0.15 0.49; Zn 2.00 2.23 -0.67; O 1.46 -2.71 -0.31; O -1.22 2.88 0.36; Zn -1.65 -1.65 2.19; O -0.09 1.41 3.02; O 0.87 2.20 -2.46; Zn 1.01 -0.23 3.33", "imaginary_wavenumber_cm⁻¹": 1030}, "end": {"hydrogen_is": "a hydroxyl", "hydrogen": [{"nearest_O_Å": 0.969, "next_O_Å": 2.77, "between_those_O_Å": 3.32, "nearest_O's_metals": "Zn at 2.03 Å (4 O), Zn at 2.10 Å (4 O), Zn at 2.15 Å (4 O)", "Bader_charge_e": 0.57}]}, "end_over_the_start_eV": {"r²SCAN": 0.54, "HSE06": 0.59, "DD-PBE0": 0.6, "HISS": 0.66, "HSE06, relaxed": 0.58}, "barrier_eV": {"r²SCAN": 1.06, "HSE06": 1.12, "DD-PBE0": 1.13, "HISS": 1.23, "HSE06, relaxed": 1.11}, "barrier's_range_across_methods": {"eV": 0.17, "percent_of_their_mean": 15}, "zero-point_change_eV": -0.16, "rates": {"100 °C": {"prefactor_THz": 8000.0, "log10_of_the_rate_per_second": {"r²SCAN": 1.6, "HSE06": 0.8, "DD-PBE0": 0.6, "HISS": -0.7, "HSE06, relaxed": 0.9}, "range_in_decades": 2.3, "H's_rate_over_D's": 5.5}, "250 °C": {"prefactor_THz": 1800.0, "log10_of_the_rate_per_second": {"r²SCAN": 5.1, "HSE06": 4.5, "DD-PBE0": 4.4, "HISS": 3.4, "HSE06, relaxed": 4.5}, "range_in_decades": 1.7, "H's_rate_over_D's": 3.1}, "400 °C": {"prefactor_THz": 910.0, "log10_of_the_rate_per_second": {"r²SCAN": 7.0, "HSE06": 6.6, "DD-PBE0": 6.5, "HISS": 5.7, "HSE06, relaxed": 6.6}, "range_in_decades": 1.3, "H's_rate_over_D's": 2.4}}}]}, {"charge": "−1", "start": {"hydrogen_is": "H on metal", "hydrogen": [{"nearest_O_Å": 2.469, "its_metals": "Zn at 1.61 Å (3 O), Zn at 1.91 Å (5 O), Zn at 1.91 Å (4 O)", "Bader_charge_e": -0.44}]}, "search": "40 relaxations at neighbouring places, 14 NEBs and 19 saddles", "ionising": "It can give electrons to the conduction band, as it becomes a hydroxyl. In r²SCAN the lowest such way found has its top 1.41 eV over the start. That is only an upper bound, and has no rate, since the band lies well over its true edge at this k-point. That way is lower than any hop that was found at this charge, so in r²SCAN it would probably ionise first.", "hops": [{"hop": "H moves among the metals", "saddles_on_the_way": 3, "H_moves_Å": [3.66], "film's_change": {"furthest_move": "O by 1.16 Å", "move_over_0.5_Å": "3 O, 5 Zn and 1 Sn", "bonds_broken": "1 Sn–O and 4 Zn–O", "bonds_made": "2 Sn–O and 8 Zn–O"}, "saddle": {"its_unstable_mode_moves_most": "H", "hydrogen": [{"nearest_O_Å": 2.442, "its_metals": "Zn at 1.86 Å (5 O), Sn at 2.00 Å (5 O)", "Bader_charge_e": -0.43}], "atoms_within_3.5_Å_of_the_moving_H_xyz": "H 0.00 0.00 0.00; Zn -1.56 -1.01 -0.04; Sn 0.00 0.06 2.00; O 0.24 2.03 1.34; O -2.05 0.44 1.27; O 0.04 -1.94 1.54; O -0.09 -2.28 -1.07; Zn -0.01 -0.85 -2.41; Zn -1.57 2.19 0.56; O 2.12 1.53 -0.99; O 2.63 -1.24 -0.34; Sn 1.49 -2.78 0.32; Zn 1.03 2.97 -0.52; Zn 3.20 0.56 0.27; O -2.82 -1.00 -1.48", "imaginary_wavenumber_cm⁻¹": 149}, "end": {"hydrogen_is": "H on metal", "hydrogen": [{"nearest_O_Å": 2.317, "its_metals": "Sn at 1.70 Å (6 O), Zn at 1.99 Å (4 O)", "Bader_charge_e": -0.34}]}, "end_over_the_start_eV": {"r²SCAN": 1.1, "HSE06": 1.14, "DD-PBE0": 1.15, "HISS": 1.29, "HSE06, relaxed": 1.13}, "barrier_eV": {"r²SCAN": 1.53, "HSE06": 1.61, "DD-PBE0": 1.63, "HISS": 1.86, "HSE06, relaxed": 1.6}, "barrier's_range_across_methods": {"eV": 0.33, "percent_of_their_mean": 20}, "zero-point_change_eV": -0.09, "rates": {"100 °C": {"prefactor_THz": 350.0, "log10_of_the_rate_per_second": {"r²SCAN": -6.1, "HSE06": -7.2, "DD-PBE0": -7.5, "HISS": -10.6, "HSE06, relaxed": -7.0}, "range_in_decades": 4.5, "H's_rate_over_D's": 1.4}, "250 °C": {"prefactor_THz": 220.0, "log10_of_the_rate_per_second": {"r²SCAN": -0.4, "HSE06": -1.2, "DD-PBE0": -1.4, "HISS": -3.6, "HSE06, relaxed": -1.0}, "range_in_decades": 3.2, "H's_rate_over_D's": 1.2}, "400 °C": {"prefactor_THz": 180.0, "log10_of_the_rate_per_second": {"r²SCAN": 2.8, "HSE06": 2.2, "DD-PBE0": 2.0, "HISS": 0.3, "HSE06, relaxed": 2.3}, "range_in_decades": 2.5, "H's_rate_over_D's": 1.2}}}, {"hop": "H moves among the metals", "saddles_on_the_way": 1, "H_moves_Å": [4.11], "film's_change": {"furthest_move": "O by 1.22 Å", "move_over_0.5_Å": "1 O and 6 Zn", "bonds_broken": "6 Zn–O", "bonds_made": "6 Zn–O"}, "saddle": {"its_unstable_mode_moves_most": "H", "hydrogen": [{"nearest_O_Å": 2.334, "its_metals": "Zn at 1.51 Å (2 O)", "Bader_charge_e": -0.34}], "atoms_within_3.5_Å_of_the_moving_H_xyz": "H 0.00 0.00 0.00; Zn -0.29 -1.48 -0.05; O 0.60 2.13 0.75; O -1.83 0.87 -1.26; Sn -1.31 2.00 0.26; O 1.68 -1.89 0.27; Zn 2.42 -0.35 1.20; Zn 2.11 -0.68 -1.62; O 1.01 0.57 -2.67; O -1.89 0.82 2.10; O 2.82 0.67 -0.50; Zn -0.86 0.10 -2.83; O -1.72 -1.57 -2.23; O -1.07 -3.08 0.24; Zn 2.11 2.46 -0.54; Zn -3.05 -0.59 -1.19"}, "end": {"hydrogen_is": "H on metal", "hydrogen": [{"nearest_O_Å": 2.445, "its_metals": "Zn at 1.63 Å (3 O), Zn at 1.67 Å (3 O)", "Bader_charge_e": -0.41}]}, "end_over_the_start_eV": {"r²SCAN": 0.55, "HSE06": 0.6, "DD-PBE0": 0.61, "HISS": 0.61, "HSE06, relaxed": 0.59}, "barrier_eV": {"r²SCAN": 1.66, "HSE06": 1.75, "DD-PBE0": 1.77, "HISS": 1.84, "HSE06, relaxed": 1.74}, "barrier's_range_across_methods": {"eV": 0.17, "percent_of_their_mean": 10}, "notes": ["It has no rates, as the start or the saddle has another imaginary mode, or the saddle none."]}]}], "note_on_the_runs": "A run of rough relaxations has up to four, with the time of all and the steps of the longest.", "run_times": ["rough r²SCAN relaxations of a search, in our DFT code, 16 runs (155 atoms): 223 to 1,062 s each on 4 vCPUs (AMD EPYC, Intel Xeon).", "rough r²SCAN bands, with their saddles and descents, in our DFT code, 65 runs (155 atoms): 244 to 5,620 s each on 4 vCPUs (AMD EPYC, Intel Xeon).", "r²SCAN saddle search and single point, in our DFT code, 6 runs (155 atoms): 220 to 807 s each on 8 vCPUs (AMD EPYC, Intel Xeon).", "single points in HSE06, DD-PBE0, HISS, with the search for lower states, in our DFT code, 10 runs (155 atoms): 35 to 63 s each on one H100.", "HSE06 saddle search and single point, in our DFT code, 5 runs (155 atoms): 27 to 41 s each on one H100.", "r²SCAN relaxation and single point, in our DFT code, 5 runs (155 atoms): 208 to 476 s each on 8 vCPUs (AMD EPYC, Intel Xeon).", "HSE06 relaxation and single point, in our DFT code, 5 runs (155 atoms): 20 to 35 s each on one H100.", "the whole cell's rough r²SCAN force constants, by finite differences, in our DFT code, 7 runs (155 atoms): 135 to 180 s each on one H100."]}